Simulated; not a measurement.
{"formula": "K3FeSe3", "space_group": "P2_1/c", "property": "relaxed structure and formation energy", "method": {"name": "r²SCAN+rVV10", "program": "dft"}, "notes": ["The hull is built from a list of measured and predicted phases of these elements, in the same method. Most of those were relaxed by a learned potential and then loosely by DFT, which in a few left the potential's cell as it was.", "In our tests the cohesive energies of 22 transition metals missed by 0.4 eV per atom on average, and a compound carries its elements' errors in proportion.", "A label such as K1 counts that element's sites, in the structure's order.", "The formation energy is relative to bcc K, ferromagnetic bcc Fe and trigonal Se.", "Its gap is called direct or indirect in the zone of the magnetic cell, which is twice as large as the crystal's primitive cell and folds its bands.", "Without a U, the gap in r²SCAN+rVV10 of a compound with moments on an open d shell can be several times too narrow.", "r²SCAN+rVV10 can choose the wrong magnetic order, or give one to a crystal that really has none."], "values": {"formation_energy_eV_per_atom": -1.127, "energy_above_hull_meV_per_atom": 0, "cohesive_energy_eV_per_atom": 3.38, "band_gap_eV": 1.5, "gap_is_direct": true, "least_direct_gap_eV": 1.5, "density_g_per_cm3": 3.26, "volume_Å3_per_atom": 29.84, "magnetic_order": "antiferromagnetic", "kind_of_order_is_decided_in_this_method": true, "net_moment_μB_per_formula_unit": 0.0, "dimensions_of_bonding": 3, "is_polar": false, "nearest_neighbours_Å": {"Fe–Se": 2.37, "K–Se": 3.18}, "neighbours": {"K1": "5 Se at 3.18 to 3.55 Å [1 more Se at 4.06 Å]", "K2": "6 Se (4 at 3.21 to 3.30 and 2 at 3.72 to 3.80 Å), 1 Fe at 3.77 Å and 3 K (1 at 3.77, 1 at 3.86 and 1 at 3.90 Å)", "K3": "7 Se at 3.22 to 3.79 Å, 1 Fe at 3.44 Å and 1 K at 3.77 Å", "Fe": "4 Se at 2.37 to 2.41 Å [FeSe₄ tetrahedron, angles 100 to 113°]", "Se1 and Se3": "1 Fe at 2.37 to 2.38 Å and 7 K at 3.18 to 3.80 Å", "Se2": "2 Fe at 2.39 and 2.41 Å (80° apart) and 4 K at 3.21 to 3.55 Å"}, "shortest_distances_of_other_pairs_Å": {"Fe–Fe": 3.08}, "lowest_mixture_of_other_formulas": [{"formula": "K9Fe2Se7", "space_group": "P2_13", "share_of_atoms": 0.429, "formation_energy_eV_per_atom": -1.183, "structure_is_from": "the Materials Project"}, {"formula": "K3Fe2Se4", "space_group": "Pnma", "share_of_atoms": 0.429, "formation_energy_eV_per_atom": -1.02, "structure_is_from": "the Materials Project"}, {"formula": "K2Se2", "space_group": "P-62m", "share_of_atoms": 0.143, "formation_energy_eV_per_atom": -1.11, "structure_is_from": "the Materials Project"}], "energy_above_that_mixture_meV_per_atom": -24}, "measured": ["Measured at an unlisted temperature: a = 8.023 Å, b = 12.868 Å, c = 10.410 Å and β = 127.49° (Bronger et al., Zeitschrift für anorganische und allgemeine Chemie 625, 274, 1999; COD 1520903). The relaxed volume is 2.0% smaller. In the measured cell, the relaxed fractional coordinates put every atom within 0.06 Å of its measured place.", "Measured: volume 30.46 Å³/atom (diffraction)."], "structure": {"cell": {"a": 7.99, "b": 12.691, "c": 10.376, "beta": 127.42}, "sites": [["K", "4e", 0.1197, 0.1282, 0.4791], ["K", "4e", 0.149, 0.0786, 0.8948], ["K", "4e", 0.3771, 0.6871, 0.5833], ["Fe", "4e", 0.4377, 0.0581, 0.346], ["Se", "4e", 0.1413, 0.1723, 0.1874], ["Se", "4e", 0.3475, 0.6157, 0.8748], ["Se", "4e", 0.3725, 0.5531, 0.2615]], "relaxed_in": "r²SCAN+rVV10", "before_relaxation": {"source": "a measured one from the Crystallography Open Database", "space_group": "P2_1/c", "cell": {"a": 8.023, "b": 12.868, "c": 10.41, "beta": 127.49}, "sites": [["K", "4e", 0.1149, 0.1291, 0.4769], ["K", "4e", 0.154, 0.0802, 0.897], ["K", "4e", 0.3707, 0.689, 0.5816], ["Fe", "4e", 0.4388, 0.0573, 0.3468], ["Se", "4e", 0.1483, 0.1728, 0.1909], ["Se", "4e", 0.3413, 0.6129, 0.8737], ["Se", "4e", 0.3726, 0.5488, 0.26]]}}, "notes_on_the_results": {"notes": ["DFT reaches this structure both by itself and after a learned potential has taken the relaxation's first steps. No distortion of lower symmetry was looked for, except any that an order of spins or orbitals brings, so the crystal may be unstable against one.", "Through its 4 Se, Fe shares an edge with 1 Fe. That count leaves out K.", "Another structure of this formula, one built by analogy with a form of Cs₃FeSe₃, in space group Cmce, is level with the crystal, and its volume is about 2% larger."], "on_the_method": {"known_error": "On compounds with a large volume per atom in our tests, it missed measured formation enthalpies by 0.06 eV per atom and volumes by 1.7% on average. Its competing phases and elements may have used any of our builds. Put on one zero, their energies agreed within 0.13 meV per atom in nine of ten, but about one magnetic run in fifty ended in another state."}}, "run_times": {"relaxation_and_ground_state": ["The learned potential PET-OMat, first guess at the structure, which DFT may not use (28 atoms): 15 s on 4 vCPUs (AMD EPYC).", "r²SCAN+rVV10 single point, 33 runs: from 12 s (28 atoms, 24 k-points, light settings) to 1.7 min (56 atoms, 36 k-points, spin-polarised, light settings) on 16 vCPUs (AMD EPYC), summing to 25 min.", "r²SCAN+rVV10 relaxation, 3 runs (spin-polarised): from 41 s (28 atoms, 12 k-points, 6 steps) to 72 s (28 atoms, 36 k-points, 7 steps) on 16 vCPUs (AMD EPYC), summing to 2.9 min.", "r²SCAN+rVV10 single point with band energies, 3 runs (56 atoms, 36 k-points, spin-polarised): from 2.7 min (bands at 33 k-points) to 3.8 min (bands at 48 k-points) on 16 vCPUs (AMD EPYC), summing to 9.6 min.", "Together these used 10 vCPU-hours."]}}